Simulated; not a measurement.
{"formula": "Ba2PdRuO6", "space_group": "I4/m", "property": "magnetocrystalline anisotropy and orbital moments", "method": {"name": "r²SCAN with spin–orbit coupling, by second variation with a local stand-in for r²SCAN's exchange–correlation kernel in the spins' response", "program": "dft", "known_error": "On 20 ferromagnetic metals in our tests, given their measured structures and orders, it had the measured easy direction for 15 and the anisotropy constant within a factor of two for 10, but another order can reverse its sign."}, "notes": ["These values belong to the calculated collinear order, which may well not be the real one, and another order would have others.", "The finest k-mesh has 1,440 points, with 156 empty bands and a smearing of 0.1 eV.", "An element's sites are numbered as they come in the structure.", "The remaining notes are on the crystal's structure and ground state.", "Without a U, r²SCAN can turn an insulating oxide or halide with moments into a metal.", "r²SCAN can give a metal moments that are too large, or that the real one lacks, and can choose the wrong order."], "caution": "The crystal's structure or ground state is in some doubt; see the notes after the results.", "structure": {"cell": {"a": 5.444, "c": 9.431}, "sites": [["Ba", "4d", 0, 0.5, 0.25], ["Pd", "2a", 0, 0, 0], ["Ru", "2b", 0, 0, 0.5], ["O", "4e", 0, 0, 0.2963], ["O", "8h", 0.1997, 0.3091, 0]], "relaxed_in": "r²SCAN", "starting_structure": "a calculated one from the Alexandria database"}, "values": {"anisotropy_constant_MJ_per_m3": null}, "ground_state": {"method": "r²SCAN", "program": "dft", "energy_above_hull_meV_per_atom": 66, "magnetic_order": "antiferromagnetic"}, "notes_on_the_results": {"notes": ["None of the figures below is given as a value, since it is an oxide or a halide that comes out as a metal, which is often false and then spoils the anisotropy.", "Spin–orbit coupling is added to the collinear state by second variation. In r²SCAN the spin moments within atomic spheres are Ru ±1.07, O1 ±0.12, O2 ±0.04 μB.", "The easiest direction comes out as c. Spins along [0.77 1 0] cost 0.236 meV per magnetic atom more, and along [1 −0.77 0], the hardest, 0.318. The barrier between the first two is K = 0.271 MJ/m³, to within about 0.068 from the k-points and their smearing. The order has less symmetry than the crystal, and this is for the domain whose spins are reversed by the shortest step along [1 −1 1] and kept by that along [111].", "Orbital moments within atomic spheres, in second variation, with the spins along c and then along [0.77 1 0], and positive where parallel to the atom's spin: Ru −0.040 and −0.035; O1 −0.009 and 0.004; O2 0.004 and −0.004 μB.", "In the calculated order, spins are opposed in all of the Ru–Ru pairs at 5.44 Å and in half at 6.09 Å. The real crystal's pattern can be another.", "The remaining notes are on the crystal's structure and ground state.", "The ground state leaves out spin–orbit coupling, which is strong on Ru, and can change or remove the moments, and with them the order and any gap."]}, "run_times": {"this_property": ["r²SCAN single point with force-theorem magnetic anisotropy, 2 runs (20 atoms, 180 k-points, spin-polarised): 2.7 min and 8.3 min (1,440-point k-mesh for the non-self-consistent bands) on 16 vCPUs (Intel Xeon).", "pymatgen, Ewald sums of magnetic dipoles: 1 s on 4 vCPUs (AMD EPYC).", "Together these used 2.9 vCPU-hours."]}}